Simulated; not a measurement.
{"formula": "Sr(HSeO3)2", "space_group": "P-1", "property": "dielectric response", "method": {"name": "r²SCAN perturbation theory for the field, and r²SCAN+rVV10 finite displacements for the vibrations, at 0 K", "program": "dft"}, "notes": ["Harmonic stretches of bonds to H lie several per cent above the real ones.", "Any group that turns in the real crystal, and would add to the static permittivity, is held here in one orientation.", "The indices and the reflectance, at normal incidence, hold well below the gap and above the vibrations, and the polarisability is by Clausius and Mossotti's relation. A single permittivity is a mean over directions, and the single index and the reflectance follow from the mean electronic permittivity. The principal indices are listed lowest first, and the birefringence is their spread.", "Tensors have x along a and y in the plane of a and b, and a Born tensor is that of the atom at its site's listed position, with a row for each direction of the field. An element's sites are numbered in the structure's order.", "The listed frequencies are harmonic, at Γ and transverse, with each degenerate set given once. Stability away from Γ wasn't calculated.", "The remaining notes are on the crystal's structure and ground state.", "The gap in r²SCAN+rVV10 is typically 20 to 30% too narrow, by our tests."], "structure": {"cell": {"a": 5.866, "b": 7.249, "c": 7.609, "alpha": 96.45, "beta": 104.37, "gamma": 106.39}, "sites": [["Sr", "2i", 0.166, 0.2817, 0.4469], ["H", "2i", 0.2461, 0.0359, 0.9465], ["H", "2i", 0.4385, 0.0454, 0.6909], ["Se", "2i", 0.1494, 0.7583, 0.2256], ["Se", "2i", 0.4272, 0.7013, 0.8617], ["O", "2i", 0.0516, 0.5579, 0.311], ["O", "2i", 0.0624, 0.9169, 0.3476], ["O", "2i", 0.2591, 0.1329, 0.0545], ["O", "2i", 0.2811, 0.8588, 0.7821], ["O", "2i", 0.4726, 0.5853, 0.6798], ["O", "2i", 0.4794, 0.8291, 0.3431]], "relaxed_in": "r²SCAN+rVV10", "starting_structure": "a calculated one from the Materials Project"}, "values": {"static_permittivity": 6.79, "electronic_permittivity": 2.95, "ionic_permittivity": 3.84, "refractive_index": 1.72, "principal_refractive_indices": [1.643, 1.736, 1.771], "birefringence": 0.128, "reflectance_below_the_gap": 0.07, "electronic_polarisability_Å3_per_formula_unit": 13.9, "static_permittivity_tensor": [[7.74, -0.86, 0.08], [-0.86, 6.94, 0.45], [0.08, 0.45, 5.71]], "electronic_permittivity_tensor": [[3.01, 0.03, -0.03], [0.03, 3.1, 0.12], [-0.03, 0.12, 2.74]], "born_charges_e": [{"site": "Sr", "mean": 2.67, "tensor": [[2.77, -0.06, -0.03], [-0.1, 2.71, 0.04], [0.01, 0.04, 2.53]]}, {"site": "H1", "mean": 0.69, "tensor": [[0.48, -0.22, -0.15], [-0.35, 0.76, 0.45], [-0.22, 0.33, 0.83]]}, {"site": "H2", "mean": 0.69, "tensor": [[0.39, 0.44, -0.19], [0.38, 1.22, -0.3], [-0.16, -0.21, 0.46]]}, {"site": "Se1", "mean": 2.49, "tensor": [[2.75, 0.17, -0.11], [0.07, 3.09, -0.11], [-0.05, 0.06, 1.63]]}, {"site": "Se2", "mean": 2.49, "tensor": [[2.7, -0.06, 0.22], [-0.01, 2.63, 0.71], [0.18, 0.67, 2.14]]}, {"site": "O1", "mean": -1.57, "tensor": [[-1.1, -0.35, 0.17], [-0.36, -2.56, 0.7], [0.01, 0.06, -1.05]]}, {"site": "O2", "mean": -1.56, "tensor": [[-1.59, 0.41, 0.68], [0.54, -1.77, -0.54], [0.3, -0.18, -1.3]]}, {"site": "O3", "mean": -1.37, "tensor": [[-1.35, -0.43, -0.19], [-0.3, -1.5, -0.39], [-0.52, -0.55, -1.26]]}, {"site": "O4", "mean": -1.62, "tensor": [[-1.62, 0.53, -0.38], [0.34, -2.03, 0.29], [-0.02, -0.02, -1.21]]}, {"site": "O5", "mean": -1.48, "tensor": [[-1.43, 0.01, 0.64], [0.32, -1.24, -0.8], [0.62, -0.26, -1.78]]}, {"site": "O6", "mean": -1.43, "tensor": [[-2.0, -0.44, -0.66], [-0.51, -1.32, -0.06], [-0.16, 0.07, -0.99]]}], "infrared_active_frequencies_cm-1": [85, 91, 104, 114, 125, 141, 159, 164, 170, 192, 212, 239, 319, 356, 366, 389, 416, 448, 590, 606, 671, 742, 777, 811, 856, 873, 1193, 1255, 3145, 3282], "permittivity_that_each_adds": [0.4, 0.2, 0.4, 0.52, 0.05, 0.07, 0.31, 0.12, 0.14, 0.33, 0.02, 0.12, 0.03, 0.21, 0.03, 0.03, 0.17, 0.03, 0.11, 0.07, 0.08, 0.02, 0.21, 0.02, 0.08, 0.01, 0.01, 0.01, 0.02, 0.02], "other_optical_frequencies_cm-1": [66, 77, 82, 89, 102, 102, 117, 124, 138, 155, 165, 182, 190, 209, 231, 337, 351, 364, 370, 429, 438, 585, 618, 711, 747, 774, 826, 867, 885, 1211, 1255, 3148, 3242], "highest_polar_longitudinal_frequency_cm-1": 3318}, "ground_state": {"method": "r²SCAN+rVV10", "program": "dft", "energy_above_hull_meV_per_atom": 0, "magnetic_order": "none"}, "notes_on_the_results": {"notes": ["Light that passes straight through the layers has indices of 1.732 and 1.762, which differ by 0.030.", "For a field straight across the layers the static permittivity is 5.71. Of the 3.84 that the ions add to the mean permittivity, 0.52 comes from the vibration at 114 cm⁻¹ (kinetic energy 54% O, 27% Se and 17% Sr), 0.40 from that at 85 cm⁻¹ (48% Se and 43% O) and 0.40 from that at 104 cm⁻¹ (52% O, 30% Se and 16% Sr). The polar vibrations' mean frequency, weighted by what each adds and taken over inverse squares, is 138 cm⁻¹.", "The lowest optical vibration's kinetic energy is 50% O, 31% Sr and 18% Se, and the highest one's 94% H.", "The structure's symmetry forbids piezoelectricity."], "on_the_method": {"known_error": "In our tests against measurements, in r²SCAN, electronic permittivities of main-group and closed-shell compounds were typically 4% too high (65 crystals), and static ones under 20 were 4% off (85, mostly measured at room temperature), but no tested crystal was molecular or hydrogen-bonded."}}, "run_times": {"this_property": ["r²SCAN+rVV10 finite-difference Γ-point phonons with their ground state (22 atoms, 36 k-points): 4.3 min on 16 vCPUs (AMD EPYC).", "r²SCAN DFPT permittivity and Born charges with their ground state (22 atoms, 36 k-points, further k-points of its own for the field's response): 15 s on 16 vCPUs (AMD EPYC).", "Together these used 73 vCPU-minutes."]}}